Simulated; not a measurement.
{"formula": "BaMnS2", "space_group": "Pnma", "property": "electric field gradients and quadrupole couplings", "method": {"name": "r²SCAN+rVV10", "program": "dft", "known_error": "In our tests on 74 crystals, none a known magnet or with a U, 83 quadrupole couplings lay typically 10% from the measured ones, but small ones can be far off, and in four salts with nearly degenerate d orbitals Fe's Mössbauer splittings were mostly 1.6 to 3 times too large."}, "notes": ["The gradients are for atoms at rest. Vzz is the tensor's principal value of largest size. A coupling is the size of eQVzz/h, for the isotope's tabulated quadrupole moment Q (Stone, IAEA, INDC(NDS)-0833, 2021). A site's number counts its element's sites in the structure's order.", "The gradients are those of the magnetic state, whose order, uneven filling of the orbitals or slight distortion can give a site a gradient or an asymmetry that the structure's symmetry forbids. Where it makes a site's atoms differ, the largest is given. An NQR line leaves out the hyperfine field of that order, which would split it.", "The remaining notes are on the crystal's structure and ground state.", "Without a U, the gap in r²SCAN+rVV10 of a compound with moments on an open d shell can be several times too narrow.", "r²SCAN+rVV10 can choose the wrong magnetic order, or give one to a crystal that really has none."], "structure": {"cell": {"a": 6.96, "b": 4.102, "c": 13.968}, "sites": [["Ba", "4c", 0.2487, 0.25, 0.1261], ["Mn", "4c", 0.2506, 0.25, 0.8626], ["S", "4c", 0.001, 0.25, 0.7497], ["S", "4c", 0.2502, 0.25, 0.451]], "relaxed_in": "r²SCAN+rVV10", "starting_structure": "a calculated one from the Materials Project"}, "values": {"sites": {"Ba": {"Vzz_1e21_V_per_m2": 2.99, "asymmetry": 0.44, "isotope": "137Ba", "quadrupole_coupling_size_MHz": 17.1, "highest_NQR_line_MHz": 8.81}, "Mn": {"Vzz_1e21_V_per_m2": 1.58, "asymmetry": 0.61, "Vzz_axis": "along a", "isotope": "55Mn", "quadrupole_coupling_size_MHz": 12.6, "highest_NQR_line_MHz": 3.56}, "S1": {"Vzz_1e21_V_per_m2": 3.53, "asymmetry": 0.06, "isotope": "33S", "quadrupole_coupling_size_MHz": 5.93, "highest_NQR_line_MHz": 2.97}, "S2": {"Vzz_1e21_V_per_m2": 3.26, "asymmetry": 0.03, "isotope": "33S", "quadrupole_coupling_size_MHz": 5.48, "highest_NQR_line_MHz": 2.74}}}, "ground_state": {"method": "r²SCAN+rVV10", "program": "dft", "energy_above_hull_meV_per_atom": 0, "magnetic_order": "antiferromagnetic"}, "notes_on_the_results": {"notes": ["By Löwdin's projections, Mn's d orbitals hold 5.43 electrons, and dxy + dx²−y² − (dxz + dyz)/2 − dz² is 0.00, with z along the axis of Vzz. These counts move charge from anions to cations, so they compare only between sites with like neighbours, and to about 0.03 electron. A positive imbalance makes Vzz more positive, but uneven p orbitals, which aren't counted, often outweigh it.", "The remaining notes are on the crystal's structure and ground state.", "The crystal's structure is within 0.1 Å of space group Cmcm."]}, "run_times": {"this_property": ["r²SCAN+rVV10 single point with electric field gradients (32 atoms, 48 k-points, spin-polarised): 69 s on 16 vCPUs (AMD EPYC).", "r²SCAN+rVV10 single point (32 atoms, 48 k-points, spin-polarised): 1.7 min on 16 vCPUs (AMD EPYC).", "Together these used 46 vCPU-minutes."]}}